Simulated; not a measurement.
{"formula": "ScCuP2", "space_group": "P4/nmm", "property": "relaxed structure and formation energy", "method": {"name": "r²SCAN", "program": "dft", "known_error": "On compounds other than oxides and halides in our tests, it missed measured formation enthalpies by 0.06 eV per atom and volumes by 1.6% on average. Its competing phases and elements may have used any of our builds. Put on one zero, their energies agreed within 0.13 meV per atom in nine of ten, but about one magnetic run in fifty ended in another state."}, "notes": ["A learned potential took the relaxation's first steps, and DFT finished it. No distortion of lower symmetry was looked for, except any that an order of spins or orbitals brings, so the crystal may be unstable against one.", "The hull is built from a list of measured and predicted phases of these elements, in the same method. Most of those were relaxed by a learned potential and then loosely by DFT, which in a few left the potential's cell as it was.", "In our tests the cohesive energies of 22 transition metals missed by 0.4 eV per atom on average, and a compound carries its elements' errors in proportion.", "The states at the Fermi level are averaged over about 0.1 eV.", "A label such as P1 counts that element's sites, in the structure's order.", "The formation energy is relative to hcp Sc (ferromagnetic in r²SCAN, unlike the real metal; the moments lower that metal by about 40 meV per Sc atom), fcc Cu and black P (measured enthalpies usually start from red P or else from white P, which lies higher).", "Our list of phases has no other structure of this formula, so none was compared."], "structure": {"origin_choice": 2, "cell": {"a": 3.579, "c": 9.369}, "sites": [["Sc", "2c", 0.25, 0.25, 0.2732], ["Cu", "2a", 0.75, 0.25, 0], ["P", "2b", 0.75, 0.25, 0.5], ["P", "2c", 0.25, 0.25, 0.8332]], "relaxed_in": "r²SCAN", "before_relaxation": {"source": "a calculated one from the Alexandria database", "space_group": "P4/nmm", "origin_choice": 2, "cell": {"a": 3.591, "c": 9.355}, "sites": [["Sc", "2c", 0.25, 0.25, 0.2727], ["Cu", "2a", 0.75, 0.25, 0], ["P", "2b", 0.75, 0.25, 0.5], ["P", "2c", 0.25, 0.25, 0.8304]]}}, "values": {"formation_energy_eV_per_atom": -0.886, "energy_above_hull_meV_per_atom": 42, "cohesive_energy_eV_per_atom": 4.56, "band_gap_eV": 0.0, "states_at_fermi_level_per_eV_per_atom": 0.19, "unenhanced_sommerfeld_coefficient_mJ_per_K2_per_mol_of_atoms": 0.46, "density_g_per_cm3": 4.72, "volume_Å3_per_atom": 15.0, "magnetic_order": "none", "dimensions_of_bonding": 3, "is_polar": false, "nearest_neighbours_Å": {"Cu–P": 2.38, "P–P": 2.53, "Sc–P": 2.72}, "neighbours": {"Sc": "8 P (4 at 2.72 and 4 at 2.78 Å), 4 Cu at 3.12 Å and 4 Sc at 3.58 Å", "Cu": "4 P at 2.38 Å, 4 Cu at 2.53 Å and 4 Sc at 3.12 Å [CuP₄ tetrahedron, angles 98 to 116°]", "P1": "4 P at 2.53 Å and 4 Sc at 2.78 Å", "P2": "4 Cu at 2.38 Å and 4 Sc at 2.72 Å"}, "lowest_mixture_of_other_formulas": [{"formula": "ScCu2P2", "space_group": "P-3m1", "share_of_atoms": 0.417, "formation_energy_eV_per_atom": -0.772, "structure_is_from": "Alexandria"}, {"formula": "ScP", "space_group": "Fm-3m", "share_of_atoms": 0.333, "formation_energy_eV_per_atom": -1.693, "structure_is_from": "the Materials Project"}, {"formula": "CuP2", "space_group": "P2_1/c", "share_of_atoms": 0.25, "formation_energy_eV_per_atom": -0.169, "structure_is_from": "the Materials Project"}], "energy_above_that_mixture_meV_per_atom": 42}, "notes_on_the_results": {"notes": ["Through its 8 P, Sc shares faces with 4 Sc, edges with 4 Sc and 4 Cu, and corners with 4 Sc and 8 Cu. Through its 4 P, Cu shares edges with 4 Sc and 4 Cu, and corners with 8 Sc and 4 Cu (Cu–P–Cu 98°).", "The relaxed crystal is itself among the listed phases, one built by analogy with a form of YCuP₂.", "No lower state came from starting with parallel spins.", "Its electrons could fill whole bands, but these overlap the next by at least 0.95 eV."]}, "run_times": {"relaxation_and_ground_state": ["The learned potential PET-MAD, first guess at the structure, which DFT may not use (8 atoms): 15 s on 4 vCPUs (AMD EPYC).", "r²SCAN single point, 5 runs (8 atoms): from 7 s (256 k-points, light settings) to 14 s (726 k-points) on 4 vCPUs (AMD EPYC), summing to 54 s.", "r²SCAN relaxation (8 atoms, 324 k-points, 6 steps): 16 s on 4 vCPUs (AMD EPYC).", "r²SCAN relaxation (8 atoms, 726 k-points, 4 steps): 8 s on 16 vCPUs (AMD EPYC).", "r²SCAN single point with band energies (8 atoms, 384 k-points, bands at 178 k-points): 14 s on 4 vCPUs (AMD EPYC).", "Together these used 8.7 vCPU-minutes."]}}